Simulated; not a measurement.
{"step": "Al(N(CH3)2)(Cp)* → Al(Cp)* + N(CH3)2*", "abbreviations": {"Cp": "cyclopentadienyl, C5H5"}, "face": "θ-CuAl₂(001)", "about": "Part of a network of reactions for the thermal atomic layer deposition of CuAl2 on itself. The slab was cut from the crystal at rev-vdW-DF2's lattice (a = 6.044, c = 4.870 Å), and is 7.1 Å thick, with its lowest 55% of atoms held and Al outermost. In rev-vdW-DF2 it had the lowest surface energy of 29 endings of 9 low-index faces that aren't polar, each in its smallest cell, at chemical potentials midway between those of the film's equilibria with its two neighbouring solids. In rev-vdW-DF2's tests of this slab with Cl, CO and an adatom, a finer k-mesh than the energies' moved an energy of adsorption by up to 0.07 eV (5.8%), a wider cell (where the site was the same) by 0.02 eV (1.8%), and more held layers by 0.10 eV (8.0%), where the percentages are of those energies' mean size. The film is taken to be this form of the crystal, though it may grow in another, or be amorphous.", "method": "Plane-wave PAW DFT in our DFT code. rev-vdW-DF2 made the structures and vibrations, from starts that learned potentials proposed, and r²SCAN+rVV10, optB88-vdW and RPBE are single points on those structures. optB88-vdW is close kin to rev-vdW-DF2, so their agreement shows little, and RPBE has no dispersion, so it binds large fragments too weakly. A star marks what is adsorbed. Each fragment is alone in its cell on a clean face, where a film that grows is crowded and rough. Energies are electronic, with no zero-point energy unless they say so. The slab is Al64Cu24, with its lowest 48 atoms held, in a cell of 1.46 nm² by 25 Å, with a dipole correction. Its k-mesh is 3×3 for structures and 3×3 for energies, which are extrapolated from a Gaussian smearing of 0.2 eV. Each energy had a search for lower electronic states. rev-vdW-DF2's also tested for a magnet, and the other methods have spin only where it found one. Wavenumbers are with the slab held still, so by the reduced mass the stretch of a bond to one of its atoms is too low, by up to about half where that atom is much the lighter. Reactants and products are each at their lowest found, and apart, from runs that aren't among those timed here. Atoms count as bonded within 1.22 times the sum of their covalent radii plus 0.1 Å, and hollows of different stacking aren't told apart.", "search": "The learned potential PET-MAD began 18 scans and 40 guesses with the bonds half made, and refined the lowest, which it also tried at 24 other places. Another learned potential climbed from 32 copies of the lowest tops. DFT tried 3 of the lowest paths, and a lower one may exist. Moves between sites and conformers are taken to be faster than the step. One calculator jumped between all these structures, which is the likely cause of any warning on its trajectory's energy.", "known_errors": ["Against 15 barriers of small molecules on Ru, Rh, Ir and NiAl, derived from measurements (three are those of functionals that match molecular beams, one of them RPBE), the mean absolute error was 0.41 eV (46% of the mean size) in rev-vdW-DF2, 0.50 (55%) in r²SCAN+rVV10, 0.35 (39%) in optB88-vdW and 0.16 (18%) in RPBE. On average rev-vdW-DF2 put the 7 from the gas 0.56 eV (77%) too low, the 5 splittings on the surface 0.29 eV (31%) too low and the 3 recombinations 0.28 eV (22%) too high. In rev-vdW-DF2, 29 differences between them of over 0.2 eV (0.87 on average) were 58% off, and 86% had the right sign. So rev-vdW-DF2 missed our pass mark (0.2 eV and 25%, with differences under 50% off and 85% right in sign). RPBE met it. Trends between faces are barely tested. No measured case had a halogen, a precursor or a large ligand, or was on Mo or a silicide.", "In all 26 whole reactions that were checked against tabulated enthalpies (of metal halides, carbonyls and RuO₄), all four methods put the way from the gaseous precursor to the film too far uphill, by a mean 1.6 to 1.9 eV a molecule (47% to 57% of the mean size). Their spread doesn't show this error, and how it's shared among the steps is unknown.", "A random 162 steps were searched again on PET-MAD alone, about three times as hard and from another seed. In rev-vdW-DF2 its top was over 0.1 eV lower (about 14% of a typical barrier) in 24, and that much higher in 11. Only 10 of the lower ones were converged saddles that lead to the products, and those were at most 0.5 eV lower.", "As a test of the program alone, VASP made r²SCAN+rVV10 single points on the same structures for 1099 steps of smaller fragments without spin. Its barriers differed from our DFT code's by a mean 0.004 eV (0.6% of their mean size), and by at most 0.03."], "outcome": "The top is a saddle that was converged on DFT's forces, with a negative curvature along its mode. DFT relaxations from its two sides gave the structures before and after it. Those could stop at 0.05 eV/Å, so either may be a shelf and no true minimum.", "top_above_the_reactants_eV": {"rev-vdW-DF2": 0.88, "r²SCAN+rVV10": 0.98, "optB88-vdW": 0.95, "RPBE": 0.69, "range": "0.29 eV, 33% of their mean size (0.10 eV without RPBE)"}, "reaction_energy_eV": {"rev-vdW-DF2": 0.51, "r²SCAN+rVV10": 0.36, "optB88-vdW": 0.66, "RPBE": 0.24, "range": "0.42 eV, 95% of their mean size (0.30 eV without RPBE)", "signs": "agree"}, "rates": {"about": "By transition-state theory, at kT/h over the highest in free energy of the top and the two sides, with no tunnelling, diffusion or count of equivalent paths. Where two fragments meet, a constant is per site, and is to be multiplied by both coverages. The adsorbate's atoms vibrate harmonically on a rigid slab, with imaginary modes and those under 50 cm⁻¹ raised to that, which understates the entropy of what is loosely bound.", "°C": [200, 300, 400], "forward": {"rev-vdW-DF2_zero_point_change_to_the_top_eV": -0.04, "rev-vdW-DF2_prefactor_over_the_top_at_300_°C_per_s": "2.2e+13", "log10_rate_constant_per_s": {"rev-vdW-DF2": [4.3, 5.9, 7.0], "r²SCAN+rVV10": [3.2, 5.1, 6.3], "optB88-vdW": [3.5, 5.3, 6.5], "RPBE": [6.3, 7.6, 8.5], "range": [3.1, 2.5, 2.2], "range_without_RPBE": [1.1, 0.8, 0.7]}}, "backward": {"rev-vdW-DF2_zero_point_change_to_the_top_eV": -0.02, "rev-vdW-DF2_prefactor_over_the_top_at_300_°C_per_s": "3.0e+12", "log10_rate_constant_per_s": {"rev-vdW-DF2": [8.7, 9.4, 9.8], "r²SCAN+rVV10": [6.0, 7.2, 8.0], "optB88-vdW": [9.6, 10.1, 10.4], "RPBE": [7.9, 8.7, 9.2], "range": [3.6, 2.9, 2.4], "range_without_RPBE": [3.6, 2.9, 2.4]}}}, "in_rev-vdW-DF2": {"apart": {"Al(N(CH3)2)(Cp)*": "Al to 3 Al; N to 1 Al", "Al(Cp)*": "Al to 3 Al", "N(CH3)2*": "N to 2 Al"}, "along_the_path": {"before": {"eV_against_the_top_on_the_structures_mesh": -0.85, "parting_Al1–N6_Å": 1.99, "bonded": "Al to 3 Al; N to 1 Al"}, "top": {"eV_against_the_top_on_the_structures_mesh": 0.0, "parting_Al1–N6_Å": 3.38, "bonded": "Al to 3 Al; N to 1 Al"}, "after": {"eV_against_the_top_on_the_structures_mesh": -0.07, "parting_Al1–N6_Å": 3.98, "bonded": "Al to 3 Al; N to 1 Al"}}, "at_the_top": {"bonds_to_the_slab_Å": {"Al1–Al(s)": [2.69, 2.69, 2.79], "N6–Al(s)": [1.87]}, "own_bonds_Å": {"C2–N6": 1.45, "N6–C7": 1.45, "Al1–C11": 2.21, "Al1–C13": 2.3, "C11–C13": 1.43, "Al1–C15": 2.39, "C13–C15": 1.42, "Al1–C17": 2.37, "C15–C17": 1.42, "Al1–C19": 2.26, "C11–C19": 1.43, "C17–C19": 1.42}, "bader_charge_e": -0.62, "bader_charges_e": {"Al1": 0.95, "C2": 0.33, "N6": -1.35, "C7": 0.33, "C11": -0.26, "C13": -0.21, "C15": -0.17, "C17": -0.17, "C19": -0.23}, "work_function_eV": {"clean": 4.06, "with_it": 3.8}, "largest_move_of_a_slab_atom_Å": 0.53, "wavenumbers_cm-1": "50i 37 48 52 67 98 105 117 124 187 197 206 227 234 258 300 400 500 582 585 771 776 798 834 838 866 877 925 1000 1004 1038 1050 1053 1065 1104 1117 1135 1211 1245 1338 1340 1379 1402 1410 1416 1417 1422 1438 1452 2799 2803 2879 2882 2957 2959 3127 3135 3146 3149 3164", "structure_Å": "Al1 0.00 0.00 2.09; C2 3.57 -1.84 2.94; H3 4.40 -2.58 3.02; H4 3.31 -1.55 3.97; H5 3.97 -0.94 2.43; N6 2.41 -2.36 2.23; C7 1.79 -3.44 2.98; H8 0.87 -3.78 2.48; H9 1.52 -3.11 4.01; H10 2.46 -4.32 3.10; C11 0.51 -0.25 4.23; H12 1.48 -0.68 4.48; C13 0.22 1.14 4.08; H14 0.95 1.95 4.16; C15 -1.15 1.27 3.76; H16 -1.67 2.19 3.53; C17 -1.72 -0.03 3.72; H18 -2.75 -0.27 3.45; C19 -0.70 -0.98 4.00; H20 -0.81 -2.06 4.03; Al(s) -1.39 1.41 0.13; Al(s) -0.47 -1.78 0.12; Al(s) 1.89 0.59 0.27; Al(s) 2.56 -2.55 0.38"}}, "run_times": ["a search for a fragment's poses with the learned potential PET-MAD (108 atoms): 818 s on 16 vCPUs (AMD EPYC).", "a search for a step's saddles with the learned potential PET-MAD (108 atoms): 698 s on 16 vCPUs (AMD EPYC).", "rev-vdW-DF2 search for a saddle and its ends in our DFT code, with the learned potential PET-MAD choosing the steps, 2 runs (108 atoms): 266 to 1,622 s each on 16 vCPUs (Intel Xeon).", "rev-vdW-DF2 relaxation of a slab in our DFT code (88 atoms): 45 s on 16 vCPUs (AMD EPYC).", "rev-vdW-DF2 single point on a slab in our DFT code, with a search for lower electronic states, 3 runs (88 to 108 atoms): 29 to 282 s each on 16 vCPUs (AMD EPYC).", "r²SCAN+rVV10 single point on a slab in our DFT code, with a search for lower electronic states, 2 runs (88 to 108 atoms): 112 to 259 s each on 16 vCPUs (AMD EPYC, Intel Xeon).", "optB88-vdW single point on a slab in our DFT code, with a search for lower electronic states, 2 runs (88 to 108 atoms): 32 to 124 s each on 16 vCPUs (AMD EPYC, Intel Xeon).", "RPBE single point on a slab in our DFT code, with a search for lower electronic states, 2 runs (88 to 108 atoms): 34 to 41 s each on 16 vCPUs (AMD EPYC).", "searches for saddles and their ends with a learned potential, and not DFT (108 atoms): 33 s on one shared H100.", "rev-vdW-DF2 force constants of an adsorbate by finite differences in our DFT code, 4 runs (108 atoms): 771 to 1,139 s each on 16 vCPUs (AMD EPYC, Intel Xeon)."]}